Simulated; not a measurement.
{"formula": "Rb6I5", "space_group": "C2/m", "property": "magnetic ground state among collinear orders", "method": {"name": "r²SCAN+rVV10", "program": "dft", "known_error": "On insulators without a U in our tests, it told rightly whether a magnet has a net moment or is an antiferromagnet in 124 of 135, missed measured ordered moments by 0.4 μB on average, and gave an order to 9 of 22 that really have none. Its competing phases and elements may have used any of our builds. Put on one zero, their energies agreed within 0.13 meV per atom in nine of ten, but about one magnetic run in fifty ended in another state."}, "notes": ["The moments are spins alone, and a site's is that within a sphere whose radius is about 0.4 of its atom's shortest bond.", "A label such as Rb1 counts that element's sites, in the structure's order.", "The values leave out spin–orbit coupling."], "caution": "Some of these results are doubtful; see the notes after them.", "structure": {"cell": {"a": 8.93, "b": 15.453, "c": 8.928, "beta": 109.55}, "sites": [["Rb", "4i", 0.2552, 0, 0.7495], ["Rb", "8j", 0.2452, 0.3364, 0.7457], ["I", "2a", 0, 0, 0], ["I", "4g", 0, 0.33, 0], ["I", "4h", 0, 0.1659, 0.5]], "relaxed_in": "r²SCAN+rVV10", "starting_structure": "a calculated one from the Alexandria database"}, "values": {"magnetic_order": "antiferromagnetic", "kind_of_order_is_decided_in_this_method": true, "net_moment_μB_per_formula_unit": 0.0, "site_moments_μB": {"Rb1": [0.02, -0.02], "Rb2": [0.02, -0.02]}, "list_of_orders": [{"order": "spins opposed in none of the Rb1–Rb1 pairs at 5.10 Å, half of the Rb2–Rb2 pairs at 5.16 Å, 2/3 at 7.29 Å, half of the Rb1–Rb2 pairs at 7.30 Å, half at 7.33 Å and all of the Rb1–Rb1 pairs at 7.38 Å", "energy_meV_per_magnetic_atom": -3.0}, {"order": "spins opposed in none of the Rb1–Rb1 pairs at 5.10 Å, all of the Rb2–Rb2 pairs at 5.16 Å, none at 7.29 Å, all of the Rb1–Rb2 pairs at 7.30 Å, all at 7.33 Å and none of the Rb1–Rb1 pairs at 7.38 Å", "energy_meV_per_magnetic_atom": -2.9}, {"order": "the ground state's order (spins opposed in all of the Rb1–Rb1 pairs at 5.10 Å, all of the Rb2–Rb2 pairs at 5.16 Å, 2/3 at 7.29 Å, all of the Rb1–Rb2 pairs at 7.30 Å, none at 7.33 Å and all of the Rb1–Rb1 pairs at 7.38 Å)", "energy_meV_per_magnetic_atom": -2.5}, {"order": "parallel spins", "energy_meV_per_magnetic_atom": 0}]}, "ground_state": {"method": "r²SCAN+rVV10", "program": "dft", "energy_above_hull_meV_per_atom": 30}, "notes_on_the_results": {"notes": ["By their coarse meshes of k-points, the list's energies can be several meV off.", "Spins are parallel out to 5.06 Å, and opposed in all of the Rb1–Rb1 pairs at 5.10 Å and in all of the Rb2–Rb2 pairs at 5.16 Å. Each spin is spread over several atoms or lies between them. The spin density's absolute value adds up to 0.93 μB per formula unit, and the moments within atomic spheres, without their signs, to 0.11. The state that counts as parallel spins has a net moment of 1.00 μB per formula unit.", "This is the lowest state found from 20 collinear starts. The list's distances and energies, per Rb, are from rougher runs with fewer k-points, on the structure relaxed from parallel spins. With the full k-points, and relaxed only where that promised a gain, this state lies 2.1 meV per Rb below parallel spins. Relaxing this order promised next to no gain, so its structure is the one to which the parallel start relaxed. Most of the moment lies outside the spheres of the atoms that count as magnetic, so these energies aren't couplings between those atoms' spins. The list leaves out the starts that lost their opposed spins, or that were compared only on other k-points, and some higher states. With the full k-points, the start that is lowest in the list ends 0.4 meV per Rb above this order, before either is relaxed."]}}